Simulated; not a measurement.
{"formula": "SrBi2SnO6", "space_group": "R3", "property": "electronic permittivity and Born charges", "method": {"name": "HSE06 perturbation theory, with the ions held, on the structure from r²SCAN", "program": "dft", "known_error": "In our tests of HSE06 on 19 crystals without moments, the electronic permittivity was typically 2% from the measured one, and at worst 35% too low."}, "notes": ["The indices and the reflectance, at normal incidence, hold well below the gap and above the vibrations, and the polarisability is by Clausius and Mossotti's relation. A single permittivity is a mean over directions, and the single index and the reflectance follow from the mean electronic permittivity. The principal indices are listed lowest first, and the birefringence is their spread.", "Tensors have x along a and y in the plane of a and b, and a Born tensor is that of the atom at its site's listed position, with a row for each direction of the field. An element's sites are numbered in the structure's order.", "The structure's stability wasn't tested in HSE06.", "The values leave out spin–orbit coupling.", "The remaining notes are on the crystal's structure and ground state.", "With spin–orbit coupling a gap in r²SCAN is usually too narrow, so it needn't be nearer the real one than the gap without."], "caution": "The crystal's structure or ground state is in some doubt; see the notes after the results.", "structure": {"cell": {"a": 6.002, "c": 15.032}, "sites": [["Sr", "3a", 0, 0, 0], ["Bi", "3a", 0, 0, 0.2215], ["Bi", "3a", 0, 0, 0.7227], ["Sn", "3a", 0, 0, 0.5153], ["O", "9b", 0.0041, 0.4045, 0.7881], ["O", "9b", 0.0768, 0.6665, 0.281]], "relaxed_in": "r²SCAN", "starting_structure": "a calculated one from the Alexandria database"}, "values": {"electronic_permittivity": 4.8, "refractive_index": 2.19, "principal_refractive_indices": [2.149, 2.212, 2.212], "birefringence": 0.063, "reflectance_below_the_gap": 0.139, "electronic_polarisability_Å3_per_formula_unit": 20.9, "electronic_permittivity_tensor": [[4.89, 0, 0], [0, 4.89, 0], [0, 0, 4.62]], "born_charges_e": [{"site": "Sr", "mean": 2.57, "tensor": [[2.65, 0.08, 0], [-0.08, 2.65, 0], [0, 0, 2.41]]}, {"site": "Bi1", "mean": 4.65, "tensor": [[5.02, -0.56, 0], [0.56, 5.02, 0], [0, 0, 3.9]]}, {"site": "Bi2", "mean": 4.46, "tensor": [[4.29, 0.55, 0], [-0.55, 4.29, 0], [0, 0, 4.8]]}, {"site": "Sn", "mean": 3.92, "tensor": [[4.01, 0.13, 0], [-0.13, 4.01, 0], [0, 0, 3.74]]}, {"site": "O1", "mean": -2.61, "tensor": [[-2.7, -0.3, 0.22], [-0.46, -2.79, -0.84], [0.35, -0.9, -2.34]]}, {"site": "O2", "mean": -2.59, "tensor": [[-3.09, 0.39, -0.99], [0.69, -2.08, 0.66], [-0.63, 0.67, -2.61]]}]}, "ground_state": {"method": "r²SCAN", "program": "dft", "energy_above_hull_meV_per_atom": 87, "magnetic_order": "none"}, "notes_on_the_results": {"notes": ["The remaining notes are on the crystal's structure and ground state.", "In a separate calculation of its elastic constants at 0 K, a strain lowered the structure's energy, so it came out mechanically unstable. These values are for it undistorted.", "Without spin–orbit coupling, a wide gap in r²SCAN of an oxide of Bi is typically within about 10% of the measured edge of absorption."]}, "run_times": {"this_property": ["HSE06 single point (10 atoms, 16 k-points): 7 s on 16 vCPUs (AMD EPYC).", "HSE06 DFPT permittivity and Born charges with their ground state (10 atoms, 16 k-points, further k-points of its own for the field's response): 28 s on 16 vCPUs (AMD EPYC).", "Together these used 9.3 vCPU-minutes."]}}